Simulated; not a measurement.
{"formula": "Hf4GeSe5", "space_group": "C2/m", "property": "plasma frequency and Fermi velocity", "method": {"name": "r²SCAN", "program": "The DFT code and BoltzTraP2 26.3.1", "known_error": "In our tests on 28 metals, its plasma frequencies missed the measured ones by 13% in the median and were mostly too high, most of all in the magnets Fe and FeSn, at 1.7 and 2.6 times the measured."}, "notes": ["BoltzTraP2 interpolated the bands from 614 irreducible k-points. The sums over the Fermi surface are at 300 K, without spin–orbit coupling. The plasma frequency is Drude's, unscreened. All electrons are taken to have one mean free path λ, which isn't calculated. Correlations that make electrons heavier are left out."], "structure": {"cell": {"a": 16.445, "b": 3.767, "c": 7.665, "beta": 102.09}, "sites": [["Hf", "4i", 0.1645, 0, 0.0814], ["Hf", "4i", 0.4977, 0, 0.7568], ["Ge", "2a", 0, 0, 0], ["Se", "2c", 0, 0, 0.5], ["Se", "4i", 0.3316, 0, 0.175], ["Se", "4i", 0.3336, 0, 0.6726]], "relaxed_in": "r²SCAN", "starting_structure": "a calculated one from the Alexandria database"}, "values": {"plasma_frequency_eV": 3.22, "rms_fermi_velocity_1e5_m_per_s": 5.49, "resistivity_times_mean_free_path_1e-16_ohm_m2": 27.8, "lowest_plasma_frequency_eV": 1.94, "highest_plasma_frequency_eV": 3.96, "resistivity_times_mean_free_path_along_best_axis_1e-16_ohm_m2": 18.7, "resistivity_times_mean_free_path_along_worst_axis_1e-16_ohm_m2": 71.0}, "ground_state": {"method": "r²SCAN", "program": "dft", "energy_above_hull_meV_per_atom": 41, "magnetic_order": "none"}, "notes_on_the_results": {"notes": ["The plasma frequency is 3.96 eV along a, 3.40 along b and 1.94 normal to the ab plane, with a root mean square of 3.22. On their own k-mesh, these sums have 0.30 states per eV and atom at the Fermi level.", "The resistivity times λ is 18.7 × 10⁻¹⁶ Ω m² along a, 24.8 along b and 71.0 normal to the ab plane, with a harmonic mean of 27.8."]}, "run_times": {"this_property": ["r²SCAN single point with band energies, 5 runs (10 atoms, 192 k-points): from 14 s (bands at 86 k-points) to 36 s (bands at 262 k-points) on 16 vCPUs (Intel Xeon), summing to 2.1 min.", "BoltzTraP2, band interpolation and Boltzmann transport, 3 runs (10 atoms, 4 bands): from 3 s (262 irreducible k-points) to 4 s (614 irreducible k-points) on 4 vCPUs (Intel Xeon), summing to 11 s.", "Together these used 35 vCPU-minutes."]}}